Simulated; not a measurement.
{"formula": "ZnS", "space_group": "R3m", "property": "relaxed structure and formation energy", "method": {"name": "r²SCAN", "program": "dft", "known_error": "On compounds other than oxides and halides in our tests, it missed measured formation enthalpies by 0.06 eV per atom and volumes by 1.6% on average. Its competing phases and elements may have used any of our builds. Put on one zero, their energies agreed within 0.13 meV per atom in nine of ten, but about one magnetic run in fifty ended in another state."}, "notes": ["A learned potential took the relaxation's first steps, and DFT finished it. No distortion of lower symmetry was looked for, except any that an order of spins or orbitals brings, so the crystal may be unstable against one.", "The hull is built from a list of measured and predicted phases of these elements, in the same method. Most of those were relaxed by a learned potential and then loosely by DFT, which in a few left the potential's cell as it was.", "A label such as Zn1 counts that element's sites, in the structure's order.", "A crystal with this formula and space group has been made, but this one began from another, predicted structure, and needn't have the same arrangement of atoms.", "The formation energy is relative to hcp Zn and orthorhombic S₈.", "The gap in r²SCAN is typically 20 to 30% too narrow, by our tests."], "values": {"formation_energy_eV_per_atom": -0.981, "energy_above_hull_meV_per_atom": 0, "cohesive_energy_eV_per_atom": 3.19, "band_gap_eV": 2.73, "gap_is_direct": true, "least_direct_gap_eV": 2.73, "density_g_per_cm3": 4.13, "volume_Å3_per_atom": 19.57, "magnetic_order": "none", "dimensions_of_bonding": 3, "is_polar": true, "nearest_neighbours_Å": {"Zn–S": 2.33}, "neighbours": {"Zn1, Zn2, Zn3, Zn4, Zn5 and Zn6": "4 S at 2.33 to 2.34 Å [ZnS₄ tetrahedron]", "S1, S2, S3, S4, S5 and S6": "4 Zn at 2.33 to 2.34 Å"}, "shortest_distances_of_other_pairs_Å": {"Zn–Zn": 3.81}, "lowest_mixture_of_other_formulas": [{"formula": "ZnS2", "space_group": "Pa-3", "share_of_atoms": 0.75, "formation_energy_eV_per_atom": -0.51, "structure_is_from": "the Materials Project"}, {"formula": "Zn", "share_of_atoms": 0.25}], "energy_above_that_mixture_meV_per_atom": -598}, "measured": ["Measured on ZnS (sphalerite, F-43m): band gap 3.6 eV.", "Measured on ZnS (β, F-43m): band gap 3.66 eV.", "Measured on ZnS (phase not stated): band gap 3.68 eV (bulk, approximate value).", "Measured on ZnS (zinc blende, F-43m): band gap 3.68 eV (direct, bulk).", "Measured on ZnS (zincblende, F-43m): band gap 3.66 eV (300 K, direct).", "Measured on ZnS (β, F-43m): band gap 3.6 eV (0 K).", "Measured on ZnS (phase not stated): cohesive energy 602 kJ/mol (heats of formation).", "Measured on ZnS (phase not stated): cohesive energy 615.51 kJ/mol (enthalpy of atomisation at 298.15 K).", "Measured on ZnS (phase not stated): cohesive energy 3.18 eV per atom (printed per chemical bond, four bonds per atom pair).", "Measured on ZnS (wurtzite 2H, P63mc): density 4.084 g/cm³ (X-ray density).", "Measured on ZnS (α, hexagonal, P63mc): density 3.98 g/cm³.", "Measured on ZnS (wurtzite, P63mc): density 4.1 g/cm³ (synthetic).", "Measured on ZnS (sphalerite, F-43m): formation enthalpy -1.068 eV/atom (298 K).", "Measured on ZnS (sphalerite, F-43m): formation enthalpy -1.0674 eV/atom (298.15 K).", "Measured on ZnS (F-43m): formation enthalpy -205.98 kJ/mol, or -1.0674 eV/atom (298 K, more stable of two crystalline forms).", "Measured on ZnS (10-layer polytype, P63mc): volume 19.76 Å³/atom (diffraction).", "Measured on ZnS (4-layer polytype, P63mc): volume 19.81 Å³/atom (diffraction).", "Measured on ZnS (P63mc): volume 19.81 Å³/atom (diffraction)."], "structure": {"cell": {"a": 3.809, "c": 56.071}, "sites": [["Zn", "3a", 0, 0, 0], ["Zn", "3a", 0, 0, 0.1112], ["Zn", "3a", 0, 0, 0.2223], ["Zn", "3a", 0, 0, 0.3889], ["Zn", "3a", 0, 0, 0.6112], ["Zn", "3a", 0, 0, 0.8334], ["S", "3a", 0, 0, 0.0416], ["S", "3a", 0, 0, 0.1528], ["S", "3a", 0, 0, 0.264], ["S", "3a", 0, 0, 0.4306], ["S", "3a", 0, 0, 0.6528], ["S", "3a", 0, 0, 0.8751]], "relaxed_in": "r²SCAN", "before_relaxation": {"source": "a calculated one from the Materials Project", "space_group": "R3m", "cell": {"a": 3.808, "c": 56.031}, "sites": [["Zn", "3a", 0, 0, 0], ["Zn", "3a", 0, 0, 0.1111], ["Zn", "3a", 0, 0, 0.2223], ["Zn", "3a", 0, 0, 0.3889], ["Zn", "3a", 0, 0, 0.6111], ["Zn", "3a", 0, 0, 0.8333], ["S", "3a", 0, 0, 0.0416], ["S", "3a", 0, 0, 0.1527], ["S", "3a", 0, 0, 0.2639], ["S", "3a", 0, 0, 0.4306], ["S", "3a", 0, 0, 0.6528], ["S", "3a", 0, 0, 0.875]]}}, "notes_on_the_results": {"notes": ["Through its 4 S, each Zn shares corners with 12 Zn (Zn–S–Zn 109 to 110°).", "Another structure of this formula, a measured one (COD 9000107) in space group F-43m, lies 1 meV per atom below the crystal, which counts as a tie, and has nearly the same volume.", "No moments survive from a start with parallel spins.", "The band gap is direct, at Γ."]}, "run_times": {"relaxation_and_ground_state": ["The learned potential PET-MAD, first guess at the structure, which DFT may not use (12 atoms): 11 s on 4 vCPUs (Intel Xeon).", "r²SCAN single point, 2 runs (12 atoms): 18 s (196 k-points) and 23 s (49 k-points, spin-polarised) on 4 vCPUs (Intel Xeon).", "r²SCAN relaxation (12 atoms, 49 k-points, 4 steps): 13 s on 4 vCPUs (Intel Xeon).", "r²SCAN single point with band energies, 2 runs (12 atoms, 49 k-points): 10 s (bands at 3 k-points) and 22 s (bands at 38 k-points) on 4 vCPUs (Intel Xeon).", "Together these used 6.5 vCPU-minutes."]}}